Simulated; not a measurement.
{"formula": "AgTiO3", "space_group": "P-1", "property": "refractive index and optical absorption", "method": {"name": "r²SCAN by independent particles, moved to HSE06's gap, without excitons, local fields, phonons or spin–orbit coupling", "program": "dft", "known_error": "We have no test on magnets, and in our tests on 54 other crystals with direct gaps over 1.2 eV, it missed the refractive index measured below the gap by 3% on average."}, "notes": ["The onsets share the error of HSE06's gap. We have no test on such magnets, and in our tests on 44 magnetic insulators of 3d metals HSE06 missed the measured gap by 0.7 eV on average.", "The remaining notes are on the crystal's structure and ground state.", "r²SCAN can choose the wrong magnetic order, or give one to a crystal that really has none."], "caution": "Some of these results are doubtful; see the notes after them.", "values": {"refractive_index_at_long_wavelengths": 2.95, "electronic_permittivity": 8.69, "refractive_index_at_589_nm": 2.52, "refractive_index_at_589_nm_by_polarisation": {"at 27° from a": 2.08, "at 37° from c": 2.47, "at 18° from b": 2.97}, "birefringence_at_long_wavelengths": 0.954, "birefringence_at_589_nm": 0.89, "abbe_number": null, "onset_of_direct_absorption_at_1_per_μm_eV": 1.3, "onset_above_band_gap_eV": 0.06, "onset_of_direct_absorption_at_10_per_μm_eV": 1.37, "direct_absorption_at_589_nm_per_μm": 13, "efficiency_of_an_ideal_solar_cell_0.5_μm_thick_by_direct_absorption_percent": 31.0}, "structure": {"cell": {"a": 3.615, "b": 8.145, "c": 8.809, "alpha": 104.51, "beta": 97.93, "gamma": 93.44}, "sites": [["Ag", "1a", 0, 0, 0], ["Ag", "1h", 0.5, 0.5, 0.5], ["Ag", "2i", 0.0296, 0.8595, 0.5793], ["Ti", "2i", 0.2184, 0.5605, 0.8648], ["Ti", "2i", 0.37, 0.7762, 0.2237], ["O", "2i", 0.1379, 0.2895, 0.7763], ["O", "2i", 0.1912, 0.595, 0.6709], ["O", "2i", 0.2956, 0.7803, 0.0025], ["O", "2i", 0.2846, 0.499, 0.1071], ["O", "2i", 0.4169, 0.0048, 0.3077], ["O", "2i", 0.4721, 0.7293, 0.4544]], "relaxed_in": "r²SCAN", "starting_structure": "a calculated one from the Alexandria database"}, "ground_state": {"method": "r²SCAN", "program": "dft", "energy_above_hull_meV_per_atom": 61, "magnetic_order": "antiferromagnetic"}, "notes_on_the_results": {"notes": ["Every transition is moved up by 0.99 eV, which makes the least direct gap 1.30 eV, as in HSE06. The band gap in HSE06 is 1.24 eV, and without phonons nothing is absorbed between the two.", "The transition across r²SCAN's least direct gap is forbidden or nearly so: its Kane energy 2|p|²/m is under 0.01 eV. No transition at that point up to 3.0 eV higher has a mean Kane energy of 1 eV. But absorption is strong just above that gap, so the transition across the least direct gap doesn't describe the edge.", "The polarisations' onsets lie close together: their spread, from where one reaches 1 per μm to where all do, is 0.01 eV.", "Up to 8 eV, the mean ε₂, smoothed by 0.1 eV, has peaks of 11 at 1.5 eV, 5.0 at 2.6 eV, 5.6 at 3.3 eV and 5.6 at 6.0 eV.", "Light of 589 nm lies above the direct gap, so the index there is the real part of a complex one, which we haven't tested and which can change fast with the wavelength. The mean index rises by 0.6698 from 656 to 486 nm, for an Abbe number of 2.3, which doesn't count, since the crystal absorbs at or near those wavelengths.", "Sunlight (AM1.5G) offers 38.2 mA/cm² above the band gap of 1.24 eV, of which a film 500 nm thick on a mirror, with no reflection at its front, absorbs 35.8 by direct transitions. With only the radiative loss of a perfect absorber with that gap, a film's efficiency would be 31.0%. That is as uncertain as the absorption near the edge.", "The shift exceeds the gap that it corrects, so the strength of the absorption near the edge is uncertain. Where that absorption is strong, the index is uncertain too, even at long wavelengths. In a magnet one shift for all transitions is crude, and those within an ion's own shell, which colour many such crystals, are missing.", "The remaining notes are on the crystal's structure and ground state.", "In r²SCAN, a gap as narrow as this crystal's is often half the real one, or less."]}, "run_times": {"this_property": ["HSE06 single point with band energies (40 atoms, 18 k-points, bands at 9 k-points, spin-polarised): 1.9 min on 32 vCPUs (AMD EPYC).", "r²SCAN single point with independent-particle optics (40 atoms, 210 k-points, 105-point k-mesh for the optics, 347 bands, k·p interpolation between the k-points, spin-polarised): 6.7 min on 16 vCPUs (AMD EPYC).", "r²SCAN single point with independent-particle optics (40 atoms, 210 k-points, 1 k-point for the optics, 86 empty bands, spin-polarised): 4.6 min on 16 vCPUs (AMD EPYC).", "Together these used 4.0 vCPU-hours."]}}